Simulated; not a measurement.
{"material": "amorphous Ge₃₆As₃₀Se₃₄", "family": "selector and phase-change alloys", "design": {"base": "Se", "second": "Ge", "second_percent": 36, "third": "As", "third_percent": 30, "fourth": null, "fourth_percent": 0}, "nominal_atomic_percent": {"As": 30.0, "Ge": 36.0, "Se": 34.0}, "method": "One cell of this glass, which learned potentials quenched from the melt and DFT then relaxed. One cell's values scatter about the glass's. The melts were cooled under a load, which was chosen to bring six trial glasses near their measured densities. So fast a quench leaves more disorder than a real glass has, and the composition may really crystallise or unmix. VASP then calculated the cells in r²SCAN+rVV10 at one k-point, without spin. A cell counts as relaxed if no force is over 0.15 eV/Å. A learned potential proposes how the ions follow a strain or a field, and directions in which it slides are pinned. That can leave one cell's modulus a fifth too high. The moduli are Voigt's averages, an upper bound. Neighbours are counted within 0.4 Å of the sum of their covalent radii but not across four-membered rings, and their means are over the atoms. The mean bond length averages each kind of bond's median. The formation energy is from the elements' crystals and molecules, whose runs had their own cutoff and k-meshes, with no correction. The electrons' responses are plain r²SCAN's. The spectrum is of independent electrons on a finer mesh, with the empty bands raised by HSE06's shift. Tauc's line is fitted where α is 100,000 to 400,000 per cm. The index is at 1550 nm, from that spectrum alone. The index leaves out the defects' absorption, below the Tauc gap or under 0.25 eV in r²SCAN. A nearly gapless cell's index can be a fifth from the others'.", "check_against_measurements": {"summary": "Against measurements on chalcogenide films and glasses, this method's mean error, and its root-mean-square error in a change, were: density 3% low and 4% (32 cases, and 1 with no value); Young's modulus 14% low and 20% (32 cases); index 7% high and 11% (18 cases); dielectric constant κ 4% high and 24% (8 cases, and 2 with no value); Tauc gap 22% low and 29% (27 cases). Over amorphous materials of all sorts, they were 1% high and 2% for 50 bond lengths, and 1% high and 13% for 53 coordination numbers. Between like materials the Tauc gap did no better than predicting no change. There were too few cases to judge dielectric constant κ. No formation energy or thermal conductivity was compared.", "properties": {"density": {"bar": "met", "least_change_taken_as_resolved": "10%"}, "Young's modulus": {"bar": "missed, with an error in a change of 20%, against a bar of 13% and 44% for predicting no change", "least_change_taken_as_resolved": "22%"}, "refractive index": {"bar": "missed, with an error in a change of 11%, against a bar of 3.5% and 22% for predicting no change", "least_change_taken_as_resolved": "13%"}, "mean bond length": {"bar": "missed, with an error in a change of 2.7% among films, against a bar of 2% and 22% for predicting no change", "least_change_taken_as_resolved": "4%"}, "mean coordination number": {"bar": "missed, with an error in a change of 13% (15% among films), against a bar of 10% and 69% for predicting no change", "least_change_taken_as_resolved": "17%"}}, "failed": {"Tauc gap, between like materials": "an error in a change of 29%, against a bar of 9% and 24% for predicting no change"}}, "atoms_in_the_cell": {"As": 30, "Ge": 36, "Se": 34}, "density_g_per_cm3": 4.669, "youngs_modulus_gpa": 29.66, "mean_coordination": 3.04, "mean_bond_length_angstrom": 2.449, "formation_energy_ev_per_atom": -0.046, "refractive_index": 3.496, "tauc_gap_ev": 0.908, "bulk_modulus_gpa": 22.352, "shear_modulus_gpa": 11.597, "hse06_gap_between_levels_at_gamma_ev": 0.658, "failures": ["It gave no response to a field. Its ε∞ was very uneven or far too large, as a level in the gap can make it, and is left out."], "structure_from_the_learned_potential": {"cubic_cell_side_angstrom": 13.89, "positions_angstrom": {"As": [[7.295, 9.431, 1.986], [3.132, 3.475, 3.827], [5.181, 7.248, 6.356], [2.677, 5.878, 3.531], [1.684, 9.901, 11.166], [9.58, 8.505, 2.351], [12.575, 1.828, 13.503], [8.092, 3.206, 10.948], [9.83, 13.842, 12.113], [0.176, 10.226, 7.275], [0.81, 0.339, 2.964], [10.161, 1.619, 0.082], [3.948, 9.421, 6.554], [6.765, 10.32, 4.294], [5.187, 4.416, 11.927], [4.913, 6.033, 8.542], [9.834, 1.612, 10.322], [13.679, 13.564, 9.701], [2.47, 7.964, 9.788], [1.191, 3.531, 0.547], [1.379, 6.391, 6.996], [13.338, 13.759, 5.673], [9.586, 12.752, 5.404], [7.383, 5.975, 8.987], [10.758, 10.665, 4.838], [4.941, 4.807, 0.509], [11.245, 0.484, 4.42], [6.281, 2.16, 12.272], [10.005, 12.489, 7.813], [4.298, 9.842, 4.14]], "Ge": [[7.471, 7.692, 7.204], [11.424, 5.364, 12.43], [12.355, 13.782, 11.924], [1.389, 11.458, 9.173], [1.39, 8.764, 3.489], [3.011, 13.37, 2.252], [7.487, 10.855, 13.874], [0.948, 2.807, 2.91], [13.28, 6.893, 1.439], [13.079, 13.846, 1.15], [8.24, 5.214, 0.374], [10.16, 9.343, 6.846], [3.459, 3.134, 1.416], [13.41, 8.667, 11.521], [12.209, 8.977, 8.27], [0.496, 5.715, 4.757], [12.893, 3.354, 8.093], [7.092, 1.985, 7.477], [9.572, 3.725, 12.795], [1.421, 1.779, 9.654], [1.613, 5.83, 1.29], [8.66, 6.192, 2.542], [4.763, 12.177, 13.059], [5.482, 0.776, 10.405], [13.087, 11.398, 5.317], [13.43, 6.131, 11.004], [1.954, 6.199, 11.487], [10.275, 8.607, 13.856], [12.096, 13.749, 7.778], [5.481, 7.685, 1.256], [4.033, 12.293, 4.273], [3.863, 11.72, 8.099], [7.349, 4.478, 5.214], [1.642, 8.643, 6.03], [8.514, 0.326, 8.741], [13.287, 6.744, 8.518]], "Se": [[8.302, 4.166, 7.668], [2.897, 4.016, 11.265], [9.385, 7.337, 5.811], [8.164, 9.817, 8.085], [10.053, 7.243, 11.92], [11.139, 2.004, 7.299], [0.523, 11.015, 3.382], [12.959, 7.508, 3.777], [6.786, 3.533, 1.263], [12.785, 8.968, 0.179], [13.309, 3.145, 10.42], [3.618, 13.472, 11.379], [4.863, 7.897, 10.076], [1.11, 2.676, 7.335], [13.117, 3.757, 4.264], [4.517, 1.03, 1.27], [4.89, 1.966, 8.401], [11.676, 5.251, 0.963], [2.654, 7.229, 13.542], [5.76, 10.12, 12.378], [7.001, 7.016, 13.289], [6.772, 13.107, 0.127], [11.798, 10.034, 10.351], [11.245, 12.955, 2.423], [13.475, 12.204, 13.33], [6.402, 12.688, 4.206], [6.419, 6.596, 3.283], [7.043, 1.983, 5.153], [2.911, 13.006, 6.233], [9.684, 10.756, 13.009], [11.698, 5.318, 7.527], [6.901, 12.857, 9.805], [9.477, 4.475, 3.924], [3.082, 11.516, 0.733]]}}, "structure_relaxed_by_dft": {"cubic_cell_side_angstrom": 13.898, "positions_angstrom": {"As": [[7.384, 9.514, 1.861], [3.111, 3.518, 3.762], [5.262, 7.119, 6.321], [2.657, 5.882, 3.392], [1.81, 9.895, 11.122], [9.641, 8.558, 2.208], [12.297, 1.948, 13.857], [8.048, 3.251, 11.03], [9.833, 13.861, 12.117], [0.298, 10.209, 7.246], [0.787, 0.399, 3.059], [9.88, 1.515, 0.18], [4.065, 9.33, 6.467], [6.875, 10.416, 4.172], [5.138, 4.389, 11.959], [4.982, 6.082, 8.596], [9.788, 1.684, 10.379], [13.699, 13.552, 9.851], [2.642, 8.047, 9.726], [1.092, 3.482, 0.513], [1.449, 6.38, 6.882], [13.292, 13.75, 5.772], [9.562, 12.711, 5.528], [7.446, 5.913, 9.018], [10.793, 10.673, 4.881], [4.854, 4.829, 0.517], [11.195, 0.472, 4.566], [6.224, 2.146, 12.31], [9.989, 12.482, 7.929], [4.429, 9.83, 4.07]], "Ge": [[7.545, 7.619, 7.2], [11.567, 5.064, 12.679], [12.356, 0.123, 12.081], [1.492, 11.462, 9.18], [1.464, 8.813, 3.443], [2.959, 13.378, 2.293], [7.535, 10.919, 13.739], [0.895, 2.834, 2.915], [13.206, 6.885, 1.402], [13.009, 0.003, 1.305], [8.149, 5.255, 0.439], [10.222, 9.346, 6.878], [3.393, 3.104, 1.347], [13.519, 8.598, 11.453], [12.319, 8.93, 8.222], [0.51, 5.764, 4.681], [12.895, 3.327, 8.11], [7.124, 1.963, 7.496], [9.476, 3.698, 12.955], [1.381, 1.756, 9.7], [1.524, 5.821, 1.149], [8.591, 6.308, 2.558], [4.734, 12.268, 13.07], [5.394, 0.841, 10.415], [13.146, 11.382, 5.335], [13.448, 6.039, 10.944], [1.978, 6.22, 11.358], [10.272, 8.514, 13.688], [12.129, 13.698, 7.93], [5.49, 7.906, 1.218], [4.065, 12.272, 4.244], [4.001, 11.54, 8.122], [7.115, 4.325, 5.056], [1.728, 8.643, 5.966], [8.481, 0.34, 8.823], [13.44, 6.72, 8.488]], "Se": [[8.239, 4.178, 7.496], [2.85, 3.981, 11.297], [9.479, 7.333, 5.806], [8.159, 9.78, 8.05], [10.16, 6.986, 11.904], [11.14, 1.936, 7.368], [0.543, 11.029, 3.363], [13.03, 7.604, 3.747], [6.674, 3.588, 1.402], [12.748, 8.942, 0.089], [13.242, 3.1, 10.456], [3.515, 13.575, 11.423], [5.054, 8.043, 10.006], [1.133, 2.688, 7.385], [13.123, 3.786, 4.353], [4.506, 1.017, 1.346], [4.91, 2.088, 8.403], [11.483, 5.342, 1.257], [2.608, 7.24, 13.455], [5.671, 10.172, 12.396], [6.918, 7.001, 13.255], [6.821, 13.177, 13.896], [11.912, 10.007, 10.305], [11.213, 12.915, 2.573], [13.545, 12.405, 13.439], [6.397, 12.743, 3.889], [6.361, 6.792, 3.265], [7.256, 1.817, 5.168], [3.07, 12.91, 6.298], [9.665, 10.645, 12.75], [11.766, 5.32, 7.525], [6.798, 12.902, 9.832], [9.314, 4.508, 3.925], [3.103, 11.526, 0.769]]}}, "run_times": ["melt and quench on a learned NEP in LAMMPS, and an anneal on PET-MAD-S 1.6, 6 runs (100 atoms): 741 to 915 s each on 4 vCPUs (AMD EPYC, Intel Xeon).", "r²SCAN+rVV10 relaxation in VASP, 6 runs (100 atoms): 233 to 1,637 s each on 16 vCPUs (AMD EPYC, Intel Xeon).", "r²SCAN response to a field in VASP, 4 runs (100 atoms): 1,227 to 3,155 s each on 16 vCPUs (AMD EPYC).", "r²SCAN+rVV10 force constants in VASP, 4 runs (100 atoms): 338 to 787 s each on 16 vCPUs (AMD EPYC, Intel Xeon).", "r²SCAN+rVV10 elastic constants in VASP, 6 runs (100 atoms): 703 to 1,088 s each on 16 vCPUs (AMD EPYC, Intel Xeon).", "HSE06 levels in VASP, 4 runs (100 atoms): 101 to 153 s each on 16 vCPUs (AMD EPYC, Intel Xeon).", "r²SCAN optical spectrum in VASP, 4 runs (100 atoms): 198 to 385 s each on 16 vCPUs (AMD EPYC)."]}